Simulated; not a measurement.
{"formula": "Y2AgC", "space_group": "R-3m", "property": "orbital make-up of the electronic states", "method": {"name": "r²SCAN, with Löwdin's projections of the states", "program": "our DFT code", "known_error": "In our tests on 61 crystals, our DFT code and VASP agreed within 0.05 eV on a centre and 1 point on a share nine times in ten, but another choice of orbitals often changes a share by 10 to 60% of itself, and typically moves a centre by 0.1 eV, or by 0.3 for an early metal's d and 0.7 for a metal's p."}, "notes": ["Our DFT code projects the states on free atoms' orbitals, made orthogonal by Löwdin's method, and our own script averages over energy, so counts and shares are approximate.", "A shell's centre is the mean energy of the middle 80% of its filled states, over all its element's atoms, and its marks are the means around their 10% and 90% points. Its count includes its share of the bonds, so a formally empty shell has one too.", "Energies are from the Fermi level, and states are counted down to −12 eV, or −17 for Y 4d and C 2p. A shell may have gaps between its marks, so its centre is a mean and needn't be a level. Weight in a distant band can pull a mark far out, and the centre too.", "Densities of states are of both spins, and are converged to about 5%, except beside narrow peaks and in dips. Those at the Fermi level are averaged over about 0.1 eV, so beside a steep edge they take in its tail.", "The rest of the states lies in shells that aren't named, such as most elements' outer s, or in no orbital, as between the atoms. Most metals' empty p shells aren't projected on, so their neighbours' counts and shares take in part of that weight.", "The d shell of Y is wide enough to take in part of the neighbours' states, so its weight in the filled states and at the Fermi level can be too high."], "caution": "The crystal's structure or ground state is in some doubt; see the notes after the results.", "structure": {"cell": {"a": 3.663, "c": 21.863}, "sites": [["Y", "6c", 0, 0, 0.2274], ["Ag", "3a", 0, 0, 0], ["C", "3b", 0, 0, 0.5]], "relaxed_in": "r²SCAN", "starting_structure": "a calculated one from the Alexandria database"}, "values": {"filled_shells": {"Y 4d": {"electrons_per_atom": 1.9, "centre_eV": null, "lower_mark_eV": null, "upper_mark_eV": -0.3}, "Ag 4d": {"electrons_per_atom": 9.8, "centre_eV": -5.08, "lower_mark_eV": -5.3, "upper_mark_eV": -4.6}, "C 2p": {"electrons_per_atom": 3.4, "centre_eV": -1.89, "lower_mark_eV": -3.0, "upper_mark_eV": -1.4}}, "states_at_the_fermi_level_per_eV_per_atom": 0.47, "mean_states_per_eV_per_atom_in_ranges_from_the_fermi_level": {"−1.5 to 0 eV": 0.43, "−0.3 to 0 eV": 0.47, "0 to 0.3 eV": 0.52, "0 to 1.5 eV": 0.59}, "shares_at_the_fermi_level_percent": {"Y 4d": 66, "C 2p": 7, "Ag 4d": 2, "the rest": 25}, "states_at_the_fermi_level_per_eV_per_atom_of_its_element": {"Y 4d": 0.62, "Ag 4d": 0.036, "C 2p": 0.12}}, "ground_state": {"method": "r²SCAN", "program": "our DFT code", "energy_above_hull_meV_per_atom": 57, "magnetic_order": "ferromagnetic", "kind_of_order_is_decided_in_this_method": false}, "notes_on_the_results": {"notes": ["Part of Y 4d lies far down, among the s bands, which pull its lower mark down to −7.4 eV, and can pull its centre too, which comes out at −2.25 eV, so neither is given as a value.", "Within 1.5 eV of the Fermi level the density of states, per eV and atom and averaged over about 0.1 eV, is highest (1.98) at the lower end of that range. Within 1.5 eV of the Fermi level it is lowest (0.065) at −0.75 eV.", "The remaining notes are on the crystal's structure and ground state.", "The magnetic order is undecided, since no order with opposed spins was tried. DFT often gives a metal weak moments that the real one lacks, so this one's may not be real."]}, "run_times": {"this_property": ["Our DFT code, r²SCAN single point with density of states (4 atoms, 11×11×11 k-mesh, 21×21×21 k-mesh for the density of states, spin-polarised): 32 s on 16 vCPUs (Intel Xeon)."]}}